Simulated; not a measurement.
{"formula": "Ba2HgTe2F2", "space_group": "P-4m2", "property": "relaxed structure and formation energy", "method": {"name": "r²SCAN+rVV10", "program": "dft"}, "notes": ["A learned potential took the relaxation's first steps, and DFT finished it. No distortion of lower symmetry was looked for, except any that an order of spins or orbitals brings, so the crystal may be unstable against one.", "The values with spin–orbit coupling rest on a further run, with no atom moved. All the others leave it out.", "The hull is built from a list of measured and predicted phases of these elements, in the same method. Most of those were relaxed by a learned potential and then loosely by DFT, which in a few left the potential's cell as it was.", "A label such as F1 counts that element's sites, in the structure's order.", "Our list of phases has no other structure of this formula, so none was compared.", "The gap in r²SCAN+rVV10 is typically 20 to 30% too narrow, by our tests.", "With spin–orbit coupling a gap in r²SCAN+rVV10 is usually too narrow, so it needn't be nearer the real one than the gap without."], "values": {"formation_energy_eV_per_atom": -2.488, "energy_above_hull_meV_per_atom": 0, "cohesive_energy_eV_per_atom": 4.2, "band_gap_eV": 1.47, "gap_is_direct": true, "least_direct_gap_eV": 1.47, "density_g_per_cm3": 6.56, "volume_Å3_per_atom": 27.78, "magnetic_order": "none", "formation_energy_with_spin_orbit_eV_per_atom": -2.492, "band_gap_with_spin_orbit_eV": 1.26, "least_direct_gap_with_spin_orbit_eV": 1.26, "dimensions_of_bonding": 3, "is_polar": false, "nearest_neighbours_Å": {"Ba–F": 2.66, "Hg–Te": 2.85}, "neighbours": {"Ba": "4 F at 2.66 Å and 4 Te at 3.59 Å [1 more Te at 4.40 Å]", "Hg": "4 Te at 2.85 Å [HgTe₄ tetrahedron]", "Te": "2 Hg at 2.85 Å (106° apart) and 4 Ba at 3.59 Å", "F1": "4 Ba at 2.66 Å", "F2": "4 Ba at 2.66 Å"}, "lowest_mixture_of_other_formulas": [{"formula": "Ba2Hg2Te3F2", "space_group": "I-4m2", "share_of_atoms": 0.643, "formation_energy_eV_per_atom": -1.969, "structure_is_from": "our own calculations"}, {"formula": "Ba2TeF2", "space_group": "I4/mmm", "share_of_atoms": 0.357, "formation_energy_eV_per_atom": -3.399, "structure_is_from": "Alexandria"}], "energy_above_that_mixture_meV_per_atom": -8}, "structure": {"cell": {"a": 4.534, "c": 9.459}, "sites": [["Ba", "2g", 0, 0.5, 0.3528], ["Hg", "1a", 0, 0, 0], ["Te", "2g", 0, 0.5, 0.8179], ["F", "1c", 0.5, 0.5, 0.5], ["F", "1d", 0, 0, 0.5]], "relaxed_in": "r²SCAN+rVV10", "before_relaxation": {"source": "a calculated one from the Open Quantum Materials Database", "space_group": "P-4m2", "cell": {"a": 4.523, "c": 9.734}, "sites": [["Ba", "2g", 0, 0.5, 0.3503], ["Hg", "1a", 0, 0, 0], ["Te", "2g", 0, 0.5, 0.8192], ["F", "1c", 0.5, 0.5, 0.5], ["F", "1d", 0, 0, 0.5]]}}, "notes_on_the_results": {"notes": ["Through its 4 Te and 4 F, Ba shares faces with 4 Ba, edges with 4 Ba and 2 Hg, and corners with 4 Ba and 4 Hg. Through its 4 Te, Hg shares edges with 4 Ba, and corners with 8 Ba and 4 Hg (Hg–Te–Hg 106°).", "The formation energy is relative to bcc Ba, solid Hg, trigonal Te and F₂ molecules.", "No moments survive from a start with parallel spins.", "The band gap is direct, at Γ."], "on_the_method": {"known_error": "On compounds with a large volume per atom in our tests, it missed measured formation enthalpies by 0.06 eV per atom and volumes by 1.7% on average. Its competing phases and elements may have used any of our builds. Put on one zero, their energies agreed within 0.13 meV per atom in nine of ten, but about one magnetic run in fifty ended in another state."}}, "run_times": {"relaxation_and_ground_state": ["The learned potential PET-MAD, first guess at the structure, which DFT may not use (7 atoms): 14 s on 4 vCPUs (AMD EPYC).", "r²SCAN+rVV10 single point, 3 runs (7 atoms): from 5 s (36 k-points) to 12 s (192 k-points) on 4 vCPUs (AMD EPYC), summing to 25 s.", "r²SCAN+rVV10 relaxation (7 atoms, 75 k-points, 6 steps): 11 s on 4 vCPUs (AMD EPYC).", "r²SCAN+rVV10 single point with band energies, 2 runs (7 atoms, 75 k-points): 5 s (bands at 3 k-points) and 30 s (bands at 58 k-points) on 4 vCPUs.", "r²SCAN+rVV10+SOC single point with band energies (7 atoms, 36 k-points, bands at 10 k-points): 10 s on 4 vCPUs (AMD EPYC).", "r²SCAN+rVV10+SOC single point with band energies (7 atoms, 36 k-points, with a search for the band edges over many further k-points): 12 s on 16 vCPUs (Intel Xeon).", "Together these used 9.5 vCPU-minutes."]}}